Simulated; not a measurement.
{"series": "A molecule parts over two of the surface's atoms (the etchant: HX; the proton's relay: none; the surface: bare In₀.₅Ga₀.₅As(110); the earlier steps: 2 × HX on one As; the atoms to which its halves are drawn: Ga and AsH₂)", "what_changes": "the halogen X", "about": "These values are gathered from the members' own records, and the series may have further members that aren't given here. A pair of members is compared in the methods that have both. The methods disagree on it if two put it in opposite orders, each by more than any stated margin, and it's otherwise too close to tell if one is within that margin. Signs are counted likewise. A percentage is null where the mean size is within the margin. Agreement between methods doesn't show that they're right.", "quantities": [{"quantity": "the barrier from the lowest earlier minimum on the surface to the saddle, in eV"}, {"quantity": "the largest rise on the whole way from the reactants to the products, any desorption included, in eV"}, {"quantity": "the saddle's energy from the gas, in eV", "methods_and_checks": ["Plane-wave PAW DFT on slabs in VASP 6.6.1, with no zero-point terms. A learned potential proposed the structures, r²SCAN+rVV10 converged them, and any other method is a single point on those. This sort of step hasn't been checked against measurements. Where 17 saddles from the same search were set against experiments, mostly for small molecules on silicon and metals, r²SCAN+rVV10's energy from the gas was off by 0.38 eV on average (70% of their mean size), and too low in 16. These checks, and any counts of repeated searches, are from calculations in our DFT code, another code. The quickest 26 of 28 steps that were searched afresh in both codes had the same sort of outcome, though in one a search found only a part of the path. Their r²SCAN+rVV10 barriers and other energies differed by a mean 0.018 eV (under 2%), and by at most 0.05 eV but for two reaction energies (0.13 and 0.28 eV), whose searches probably found different products. The other 2 weren't compared. RPBE has no dispersion term, so can put a state that dispersion binds, as it does a large adsorbed molecule, far too high. The methods' agreement is therefore also counted without it."]}, {"quantity": "the adsorption energy, in eV"}, {"quantity": "the reaction energy, in eV", "methods_and_checks": ["Plane-wave PAW DFT on slabs in VASP 6.6.1, with no zero-point terms. A learned potential proposed the structures, r²SCAN+rVV10 converged them, and any other method is a single point on those. This sort of step hasn't been checked against measurements. Where 17 saddles from the same search were set against experiments, mostly for small molecules on silicon and metals, r²SCAN+rVV10's energy from the gas was off by 0.38 eV on average (70% of their mean size), and too low in 16. These checks, and any counts of repeated searches, are from calculations in our DFT code, another code. The quickest 26 of 28 steps that were searched afresh in both codes had the same sort of outcome, though in one a search found only a part of the path. Their r²SCAN+rVV10 barriers and other energies differed by a mean 0.018 eV (under 2%), and by at most 0.05 eV but for two reaction energies (0.13 and 0.28 eV), whose searches probably found different products. The other 2 weren't compared. RPBE has no dispersion term, so can put a state that dispersion binds, as it does a large adsorbed molecule, far too high. The methods' agreement is therefore also counted without it."], "agreement": {"margin": 0.03, "all methods but RPBE": {"on_each_pair's_order": {"agree": 3, "disagree": 0}}, "all methods": {"on_each_pair's_order": {"agree": 3, "disagree": 0}}, "HSE06-D3(BJ) against r²SCAN+rVV10": {"on_each_pair's_order": {"agree": 3, "disagree": 0}, "mean_difference": 0.2, "mean_absolute_difference_as_percent_of_the_mean_size": 46.5}, "rev-vdW-DF2 against r²SCAN+rVV10": {"on_each_pair's_order": {"agree": 3, "disagree": 0}, "mean_difference": -0.0333, "mean_absolute_difference_as_percent_of_the_mean_size": 10.9}, "RPBE against r²SCAN+rVV10": {"on_each_pair's_order": {"agree": 3, "disagree": 0}, "mean_difference": -0.14, "mean_absolute_difference_as_percent_of_the_mean_size": 32.6}}}]}